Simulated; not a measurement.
{"formula": "ZrRuAs", "space_group": "P-62m", "property": "orbital make-up of the electronic states", "method": {"name": "r²SCAN, with Löwdin's projections of the states", "program": "our DFT code", "known_error": "In our tests on 61 crystals, our DFT code and VASP agreed within 0.05 eV on a centre and 1 point on a share nine times in ten, but another choice of orbitals often changes a share by 10 to 60% of itself, and typically moves a centre by 0.1 eV, or by 0.3 for an early metal's d and 0.7 for a metal's p."}, "notes": ["Our DFT code projects the states on free atoms' orbitals, made orthogonal by Löwdin's method, and our own script averages over energy, so counts and shares are approximate.", "A shell's centre is the mean energy of the middle 80% of its filled states, over all its element's atoms, and its marks are the means around their 10% and 90% points. Its count includes its share of the bonds, so a formally empty shell has one too.", "Energies are from the Fermi level, and states are counted down to −12 eV, or −17 for Zr 4d, As 4s and As 4p. A shell may have gaps between its marks, so its centre is a mean and needn't be a level. Weight in a distant band can pull a mark far out, and the centre too.", "Densities of states are of both spins, and are converged to about 5%, except beside narrow peaks and in dips. Those at the Fermi level are averaged over about 0.1 eV, so beside a steep edge they take in its tail.", "The rest of the states lies in shells that aren't named, such as most elements' outer s, or in no orbital, as between the atoms. Most metals' empty p shells aren't projected on, so their neighbours' counts and shares take in part of that weight."], "caution": "The crystal's structure or ground state is in some doubt; see the notes after the results.", "values": {"filled_shells": {"Zr 4d": {"electrons_per_atom": 3.1, "centre_eV": -2.96, "lower_mark_eV": -7.4, "upper_mark_eV": -0.6}, "Ru 4d": {"electrons_per_atom": 7.3, "centre_eV": -2.64, "lower_mark_eV": -5.3, "upper_mark_eV": -0.9}, "As 4s": {"electrons_per_atom": 1.4, "centre_eV": -12.6, "lower_mark_eV": -13.1, "upper_mark_eV": -9.9}, "As 4p": {"electrons_per_atom": 3.6, "centre_eV": -4.91, "lower_mark_eV": -6.5, "upper_mark_eV": -2.1}}, "states_at_the_fermi_level_per_eV_per_atom": 0.79, "mean_states_per_eV_per_atom_in_ranges_from_the_fermi_level": {"−1.5 to 0 eV": 0.63, "−0.3 to 0 eV": 0.58, "0 to 0.3 eV": 0.45, "0 to 1.5 eV": 0.63}, "shares_at_the_fermi_level_percent": {"Zr 4d": 43, "Ru 4d": 42, "As 4p": 9, "As 4s": 1, "the rest": 5}, "states_at_the_fermi_level_per_eV_per_atom_of_its_element": {"Zr 4d": 1.02, "Ru 4d": 1.01, "As 4s": 0.028, "As 4p": 0.2}}, "structure": {"cell": {"a": 6.59, "c": 3.926}, "sites": [["Zr", "3f", 0.4182, 0, 0], ["Ru", "3g", 0.7559, 0, 0.5], ["As", "1a", 0, 0, 0], ["As", "2d", "1/3", "2/3", 0.5]], "relaxed_in": "r²SCAN", "starting_structure": "a calculated one from the Materials Project"}, "ground_state": {"method": "r²SCAN", "program": "our DFT code", "energy_above_hull_meV_per_atom": 7, "magnetic_order": "none"}, "notes_on_the_results": {"notes": ["Within 1.5 eV of the Fermi level the density of states, per eV and atom and averaged over about 0.1 eV, is highest (1.40) at −1.45 eV. Within 1.5 eV of the Fermi level it is lowest (0.17) at +0.35 eV.", "The remaining notes are on the crystal's structure and ground state.", "The crystal lies 7 meV per atom above another structure of this formula, one built by analogy with a form of ZrRuP, in space group Pnma."]}, "run_times": {"this_property": ["Our DFT code, r²SCAN single point with density of states (9 atoms, 324 k-points, 2,448-point k-mesh for the density of states): 16 s on 16 vCPUs (AMD EPYC)."]}}